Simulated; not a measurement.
{"formula": "Ag4Au7Al", "space_group": "P-3m1", "property": "plasma frequency and Fermi velocity", "method": {"name": "r²SCAN", "program": "The DFT code and BoltzTraP2 26.3.1", "known_error": "In our tests on 28 metals, its plasma frequencies missed the measured ones by 13% in the median and were mostly too high, most of all in the magnets Fe and FeSn, at 1.7 and 2.6 times the measured."}, "notes": ["BoltzTraP2 interpolated the bands from 874 irreducible k-points. The sums over the Fermi surface are at 300 K, without spin–orbit coupling. The plasma frequency is Drude's, unscreened. All electrons are taken to have one mean free path λ, which isn't calculated. Correlations that make electrons heavier are left out."], "structure": {"cell": {"a": 2.938, "c": 27.701}, "sites": [["Ag", "2d", "1/3", "2/3", 0.0848], ["Ag", "2d", "1/3", "2/3", 0.3399], ["Au", "1a", 0, 0, 0], ["Au", "2c", 0, 0, 0.2554], ["Au", "2d", "1/3", "2/3", 0.5739], ["Au", "2d", "1/3", "2/3", 0.8312], ["Al", "1b", 0, 0, 0.5]], "relaxed_in": "r²SCAN", "starting_structure": "a calculated one from the Alexandria database"}, "values": {"plasma_frequency_eV": 7.27, "rms_fermi_velocity_1e5_m_per_s": 11.3, "resistivity_times_mean_free_path_1e-16_ohm_m2": 10.9, "lowest_plasma_frequency_eV": 6.34, "highest_plasma_frequency_eV": 7.68, "resistivity_times_mean_free_path_along_best_axis_1e-16_ohm_m2": 9.57, "resistivity_times_mean_free_path_along_worst_axis_1e-16_ohm_m2": 15.2}, "ground_state": {"method": "r²SCAN", "program": "dft", "energy_above_hull_meV_per_atom": 53, "magnetic_order": "none"}, "notes_on_the_results": {"notes": ["The plasma frequency is 7.68 eV in the ab plane and 6.34 along c, with a root mean square of 7.27. On their own k-mesh, these sums have 0.28 states per eV and atom at the Fermi level.", "The resistivity times λ is 9.57 × 10⁻¹⁶ Ω m² in the ab plane and 15.2 along c, with a harmonic mean of 10.9."]}, "run_times": {"this_property": ["r²SCAN single point with band energies, 8 runs (12 atoms, 338 k-points): from 10 s (bands at 48 k-points) to 28 s (bands at 320 k-points) on 16 vCPUs (Intel Xeon), summing to 2.9 min.", "BoltzTraP2, band interpolation and Boltzmann transport, 4 runs (12 atoms, 11 bands): from 13 s (48 irreducible k-points) to 40 s (874 irreducible k-points) on 4 vCPUs (AMD EPYC), summing to 94 s.", "Together these used 52 vCPU-minutes."]}}